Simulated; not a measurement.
{"formula": "KF·4H2O", "space_group": "P2_1/c", "property": "refractive index and optical absorption", "method": {"name": "r²SCAN+rVV10 by independent particles, moved to HSE06's gap, without excitons, local fields, phonons or spin–orbit coupling", "program": "dft", "known_error": "In our tests on 54 crystals with direct gaps over 1.2 eV, it missed the refractive index measured below the gap by 3% on average, while Abbe numbers were about a quarter too high, and absorption near the edge was often only half the measured."}, "notes": ["Local fields would lower the index and the absorption most for light polarised perpendicular to its layers. In our tests on four layered semiconductors, that index less the one within the layers was 0.2 to 0.6 too high, so a large birefringence may be half the real one, and a small one many times too small or of the wrong sign.", "The onsets share the error of HSE06's gap. In our tests on 19 crystals other than halides to which it gave over 6 eV, HSE06 missed the measured gap, mostly an edge of absorption, by 0.65 eV on average, and was usually too narrow.", "The remaining notes are on the crystal's structure and ground state.", "The gap in r²SCAN+rVV10 is typically 20 to 30% too narrow, by our tests."], "values": {"refractive_index_at_long_wavelengths": 1.37, "electronic_permittivity": 1.88, "refractive_index_at_589_nm": 1.38, "birefringence_at_long_wavelengths": 0.003, "birefringence_at_589_nm": 0.003, "abbe_number": 91, "onset_of_direct_absorption_at_1_per_μm_eV": 7.5, "onset_above_band_gap_eV": 0.23, "onset_of_direct_absorption_at_10_per_μm_eV": 8.88, "direct_absorption_at_589_nm_per_μm": 0, "efficiency_of_an_ideal_solar_cell_0.5_μm_thick_by_direct_absorption_percent": 0.0}, "structure": {"cell": {"a": 6.69, "b": 13.091, "c": 6.545, "beta": 90.5}, "sites": [["K", "4e", 0.1644, 0.1307, 0.5002], ["O", "4e", 0.0458, 0.1745, 0.108], ["O", "4e", 0.2143, 0.5691, 0.8885], ["O", "4e", 0.3016, 0.062, 0.8725], ["O", "4e", 0.4631, 0.6856, 0.1373], ["H", "4e", 0.0907, 0.6614, 0.4375], ["H", "4e", 0.1299, 0.1304, 0.0231], ["H", "4e", 0.2524, 0.5887, 0.7508], ["H", "4e", 0.3079, 0.6063, 0.9774], ["H", "4e", 0.304, 0.5097, 0.4141], ["H", "4e", 0.4334, 0.088, 0.9122], ["H", "4e", 0.4088, 0.7469, 0.6048], ["H", "4e", 0.4182, 0.6693, 0.2753], ["F", "4e", 0.337, 0.6314, 0.5098]], "relaxed_in": "r²SCAN+rVV10", "starting_structure": "a measured one from the Crystallography Open Database"}, "ground_state": {"method": "r²SCAN+rVV10", "program": "dft", "energy_above_hull_meV_per_atom": 0, "magnetic_order": "none"}, "notes_on_the_results": {"notes": ["Every transition is moved up by 1.44 eV, which makes the least direct gap 7.29 eV, as in HSE06. The band gap in HSE06 is 7.26 eV, and without phonons nothing is absorbed between the two.", "The transition across r²SCAN+rVV10's least direct gap, at Γ, is weak: its Kane energy 2|p|²/m is 0.41 eV, as a mean over polarisations. That is summed over the 2 transitions within about 0.03 eV of the lowest. The first transition at that point whose mean Kane energy is 1 eV or more lies 1.44 eV higher.", "Some polarisation reaches 1 per μm at 7.34 eV, and at 7.73 eV all of them do, a spread of 0.40 eV. The first polarisation lies along b and the last at 34° from c, 90° apart.", "Up to 14 eV, the mean ε₂, smoothed, has a peak of 0.98 at 12.2 eV."]}, "run_times": {"this_property": ["HSE06 single point with band energies (56 atoms, 8 k-points, bands at 5 k-points): 37 s on 16 vCPUs (AMD EPYC).", "r²SCAN+rVV10 single point with independent-particle optics, 2 runs (56 atoms, 36 k-points): 23 s (1 k-point for the optics, 99 empty bands) and 4.0 min (146 empty bands) on 16 vCPUs (AMD EPYC).", "Together these used 80 vCPU-minutes."]}}